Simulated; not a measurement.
{"series": "Au through monolayer h-BN with a single B vacancy, under biaxial tension", "what_changes": "the strain", "about": "These values are gathered from the members' own records, and the series may have further members that aren't given here. A pair of members is compared in the methods that have both. The methods disagree on it if two put it in opposite orders, each by more than any stated margin, and it's otherwise too close to tell if one is within that margin. Signs are counted likewise. A percentage is null where the mean size is within the margin. Agreement between methods doesn't show that they're right.", "quantities": [{"quantity": "the barrier for one neutral atom to pass through, from where it lands on the upper face (0 where it falls into the opening; a low one can hide a deep trap, as it leaves out the energy to get away), in eV", "methods_and_checks": ["Plane-wave PAW DFT in our DFT code, on a neutral, free-standing sheet. r²SCAN+rVV10 (in TaS₂ and NbS₂, rev-vdW-DF2) relaxed the minima and paths, which the learned potential PET-MAD-S 1.6 proposed, and the other functionals are single points at its structures. The barriers are unchecked, as we found no measured one for a metal's passage through a known opening. Against related measurements, mostly on supported sheets or bulk crystals, r²SCAN+rVV10 missed two of our marks. Taking a top under the free atom's energy plus 0.3 eV as passable, it gave 4 of 5 reported outcomes (3 of them inferred with DFT's help), but not the only one that was blocked, Au at bilayer silica. For K on graphene it gave a binding 46% (0.46 eV) stronger, and a height just over 7% lower, than those on graphite, against marks of 25% and 7%. It met our marks on 6 bond lengths in graphene's holes (1.2% off on average; 4 are EXAFS fits of N-doped carbon powders) and on adatoms' sites and magnetism (5 of 6 right, but not Co's site). The search can miss a lower path or minimum. A second one, with other random starts and twice the effort, moved 5 of 58 random cases' barriers by over 0.1 eV: one down by 0.4 eV (53%), and four up by 8 to 14%. Another learned potential led DFT to a barrier over 0.1 eV lower in 2 of 27 (by 4 to 5%), and to such a deeper minimum in 1 of 28 (by 7% of its binding). Cells about twice as large moved 10 barriers by 0.05 eV on average (1.5% of their mean, but 45% of the smallest), and their binding energies by up to 7%, though the cases that depend most on the k-mesh weren't among them. In 4 cases VASP, on the same structures, differed by up to 0.02 eV in the barrier (at most 8%) and up to 0.13 eV in the binding energy (29% of that one)."], "members": [{"member": "0%", "note": "In r²SCAN+rVV10 the cell's moment is 2 μB at the upper landing and 0 at the top, so the barrier assumes that the spin changes freely on the way. In r²SCAN+rVV10 the opening holds the atom 3.4 eV more tightly than the perfect sheet does, so getting away costs more than passing.", "r²SCAN+rVV10": 0.85, "HSE06+rVV10": 0.83, "rev-vdW-DF2": 0.75, "RPBE": 0.85}, {"member": "2%", "note": "In r²SCAN+rVV10 the cell's moment is 2 μB at the upper landing and 0 at the top, so the barrier assumes that the spin changes freely on the way. In r²SCAN+rVV10 the opening holds the atom 3.4 eV more tightly than the perfect sheet does, so getting away costs more than passing.", "r²SCAN+rVV10": 0.77, "HSE06+rVV10": 0.74, "rev-vdW-DF2": 0.65, "RPBE": 0.73}, {"member": "4%", "note": "In r²SCAN+rVV10 the cell's moment is 2 μB at the upper landing and 0 at the top, so the barrier assumes that the spin changes freely on the way. In r²SCAN+rVV10 the opening holds the atom 3.6 eV more tightly than the perfect sheet does, so getting away costs more than passing.", "r²SCAN+rVV10": 0.64, "HSE06+rVV10": 0.61, "rev-vdW-DF2": 0.53, "RPBE": 0.63}, {"member": "6%", "note": "In r²SCAN+rVV10 the cell's moment is 2 μB at the upper landing and 0 at the top, so the barrier assumes that the spin changes freely on the way. In r²SCAN+rVV10 the opening holds the atom 3.9 eV more tightly than the perfect sheet does, so getting away costs more than passing.", "r²SCAN+rVV10": 0.43, "HSE06+rVV10": 0.41, "rev-vdW-DF2": 0.35, "RPBE": 0.44}], "agreement": {"margin": 0.1, "all methods": {"on_each_member's_sign": {"agree": 4, "disagree": 0}, "on_each_pair's_order": {"agree": 4, "disagree": 0, "too_close_to_tell": 2}}, "HSE06+rVV10 against r²SCAN+rVV10": {"on_each_member's_sign": {"agree": 4, "disagree": 0}, "on_each_pair's_order": {"agree": 5, "disagree": 0, "too_close_to_tell": 1}, "mean_difference": -0.025, "mean_absolute_difference_as_percent_of_the_mean_size": 3.7, "mean_absolute_difference_in_changes_between_members_as_percent_of_their_mean_size": 2.9}, "rev-vdW-DF2 against r²SCAN+rVV10": {"on_each_member's_sign": {"agree": 4, "disagree": 0}, "on_each_pair's_order": {"agree": 5, "disagree": 0, "too_close_to_tell": 1}, "mean_difference": -0.102, "mean_absolute_difference_as_percent_of_the_mean_size": 15.2, "mean_absolute_difference_in_changes_between_members_as_percent_of_their_mean_size": 9.4}, "RPBE against r²SCAN+rVV10": {"on_each_member's_sign": {"agree": 4, "disagree": 0}, "on_each_pair's_order": {"agree": 4, "disagree": 0, "too_close_to_tell": 2}, "mean_difference": -0.01, "mean_absolute_difference_as_percent_of_the_mean_size": 2.2, "mean_absolute_difference_in_changes_between_members_as_percent_of_their_mean_size": 11.5}}}, {"quantity": "the atom's binding energy in the deepest minimum that was found at the opening with the sheet's atoms in their places, from the free atom (positive where it binds), in eV", "methods_and_checks": ["Plane-wave PAW DFT in our DFT code, on a neutral, free-standing sheet. r²SCAN+rVV10 (in TaS₂ and NbS₂, rev-vdW-DF2) relaxed the minima and paths, which the learned potential PET-MAD-S 1.6 proposed, and the other functionals are single points at its structures. The barriers are unchecked, as we found no measured one for a metal's passage through a known opening. Against related measurements, mostly on supported sheets or bulk crystals, r²SCAN+rVV10 missed two of our marks. Taking a top under the free atom's energy plus 0.3 eV as passable, it gave 4 of 5 reported outcomes (3 of them inferred with DFT's help), but not the only one that was blocked, Au at bilayer silica. For K on graphene it gave a binding 46% (0.46 eV) stronger, and a height just over 7% lower, than those on graphite, against marks of 25% and 7%. It met our marks on 6 bond lengths in graphene's holes (1.2% off on average; 4 are EXAFS fits of N-doped carbon powders) and on adatoms' sites and magnetism (5 of 6 right, but not Co's site). The search can miss a lower path or minimum. A second one, with other random starts and twice the effort, moved 5 of 58 random cases' barriers by over 0.1 eV: one down by 0.4 eV (53%), and four up by 8 to 14%. Another learned potential led DFT to a barrier over 0.1 eV lower in 2 of 27 (by 4 to 5%), and to such a deeper minimum in 1 of 28 (by 7% of its binding). Cells about twice as large moved 10 barriers by 0.05 eV on average (1.5% of their mean, but 45% of the smallest), and their binding energies by up to 7%, though the cases that depend most on the k-mesh weren't among them. In 4 cases VASP, on the same structures, differed by up to 0.02 eV in the barrier (at most 8%) and up to 0.13 eV in the binding energy (29% of that one)."], "members": [{"member": "0%", "r²SCAN+rVV10": 3.94, "HSE06+rVV10": 3.84, "rev-vdW-DF2": 3.89, "RPBE": 3.1}, {"member": "2%", "r²SCAN+rVV10": 3.99, "HSE06+rVV10": 3.92, "rev-vdW-DF2": 3.93, "RPBE": 2.94}, {"member": "4%", "r²SCAN+rVV10": 4.26, "HSE06+rVV10": 4.16, "rev-vdW-DF2": 4.22, "RPBE": 3.15}, {"member": "6%", "r²SCAN+rVV10": 4.55, "HSE06+rVV10": 4.42, "rev-vdW-DF2": 4.52, "RPBE": 3.42}], "agreement": {"margin": 0.1, "all methods": {"on_each_member's_sign": {"agree": 4, "disagree": 0}, "on_each_pair's_order": {"agree": 4, "disagree": 0, "too_close_to_tell": 2}}, "HSE06+rVV10 against r²SCAN+rVV10": {"on_each_member's_sign": {"agree": 4, "disagree": 0}, "on_each_pair's_order": {"agree": 5, "disagree": 0, "too_close_to_tell": 1}, "mean_difference": -0.1, "mean_absolute_difference_as_percent_of_the_mean_size": 2.4, "mean_absolute_difference_in_changes_between_members_as_percent_of_their_mean_size": 8.6}, "rev-vdW-DF2 against r²SCAN+rVV10": {"on_each_member's_sign": {"agree": 4, "disagree": 0}, "on_each_pair's_order": {"agree": 5, "disagree": 0, "too_close_to_tell": 1}, "mean_difference": -0.045, "mean_absolute_difference_as_percent_of_the_mean_size": 1.1, "mean_absolute_difference_in_changes_between_members_as_percent_of_their_mean_size": 4.8}, "RPBE against r²SCAN+rVV10": {"on_each_member's_sign": {"agree": 4, "disagree": 0}, "on_each_pair's_order": {"agree": 4, "disagree": 0, "too_close_to_tell": 2}, "mean_difference": -1.03, "mean_absolute_difference_as_percent_of_the_mean_size": 24.7, "mean_absolute_difference_in_changes_between_members_as_percent_of_their_mean_size": 44.3}}}]}